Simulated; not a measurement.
{"formula": "Pb3(SeO3)2I2", "space_group": "C2/c", "property": "Bader charges", "method": {"name": "r²SCAN, with Bader's analysis of the density", "program": "our DFT code", "known_error": "In our tests on over 100 crystals, our DFT code's and VASP's mean charges of an element differed by 0.01 e in the median, and by about 0.3 e at most, in perchlorates, where our DFT code's match a calculation with all the electrons."}, "notes": ["A Bader charge is not an oxidation state: in a salt it's usually smaller, and in an alloy it also counts how the atoms share the space.", "Our own script averages the atoms' charges, and gives any maximum of the density on a bond between two like atoms of a non-metal or metalloid to those atoms.", "The values leave out spin–orbit coupling.", "The remaining notes are on the crystal's structure and ground state.", "The gap in r²SCAN is typically 20 to 30% too narrow, by our tests.", "With spin–orbit coupling a gap in r²SCAN is usually too narrow, so it needn't be nearer the real one than the gap without."], "caution": "The crystal's structure or ground state is in some doubt; see the notes after the results.", "structure": {"cell": {"a": 13.522, "b": 5.794, "c": 14.618, "beta": 93.76}, "sites": [["Pb", "4e", 0, 0.0772, 0.25], ["Pb", "8f", 0.2056, 0.4758, 0.8455], ["Se", "8f", 0.1018, 0.491, 0.6313], ["I", "8f", 0.1403, 0.0109, 0.946], ["O", "8f", 0.0171, 0.4515, 0.3501], ["O", "8f", 0.1368, 0.2683, 0.7043], ["O", "8f", 0.1555, 0.2853, 0.1978]], "relaxed_in": "r²SCAN", "starting_structure": "a calculated one from the Materials Project"}, "values": {"mean_charges_e": {"Pb": 1.38, "Se": 2.01, "I": -0.58, "O": -1.17}, "mean_basin_volumes_Å3": {"Pb": 23.0, "Se": 17.5, "I": 45.8, "O": 15.0}}, "ground_state": {"method": "r²SCAN", "program": "our DFT code", "energy_above_hull_meV_per_atom": 0, "magnetic_order": "none"}, "notes_on_the_results": {"notes": ["The remaining notes are on the crystal's structure and ground state.", "The ground state's band edges weren't searched for again with spin–orbit coupling, so its gap with that may be too wide."]}, "run_times": {"this_property": ["Our DFT code, r²SCAN single point with Bader charges (26 atoms, 80 k-points): 21 s on 16 vCPUs (AMD EPYC)."]}}